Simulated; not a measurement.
{"formula": "Y5Si2B8", "space_group": "P4/mbm", "property": "relaxed structure and formation energy", "method": {"name": "r²SCAN", "program": "dft", "known_error": "On alloys and other crystals with few anions or none in our tests, it missed measured formation enthalpies by 0.05 eV per atom and volumes by 1.5% on average. Its competing phases and elements may have used any of our builds. Put on one zero, their energies agreed within 0.13 meV per atom in nine of ten, but about one magnetic run in fifty ended in another state."}, "notes": ["A learned potential took the relaxation's first steps, and DFT finished it. No distortion of lower symmetry was looked for, except any that an order of spins or orbitals brings, so the crystal may be unstable against one.", "The hull is built from a list of measured and predicted phases of these elements, in the same method. Most of those were relaxed by a learned potential and then loosely by DFT, which in a few left the potential's cell as it was.", "In our tests the cohesive energies of 22 transition metals missed by 0.4 eV per atom on average, and a compound carries its elements' errors in proportion.", "The states at the Fermi level are averaged over about 0.1 eV.", "A label such as Y1 counts that element's sites, in the structure's order.", "Our list of phases has no other structure of this formula, so none was compared.", "The relaxed crystal is itself among the listed phases, one from the Materials Project."], "values": {"formation_energy_eV_per_atom": -0.746, "energy_above_hull_meV_per_atom": 0, "cohesive_energy_eV_per_atom": 6.04, "band_gap_eV": 0.0, "states_at_fermi_level_per_eV_per_atom": 0.29, "unenhanced_sommerfeld_coefficient_mJ_per_K2_per_mol_of_atoms": 0.68, "density_g_per_cm3": 4.59, "volume_Å3_per_atom": 14.18, "magnetic_order": "none", "dimensions_of_bonding": 3, "is_polar": false, "nearest_neighbours_Å": {"B–B": 1.76, "Si–Si": 2.35, "Y–B": 2.64}, "neighbours": {"Y1": "2 B at 2.75 Å, 4 Si at 2.91 Å and 8 Y at 3.48 Å", "Y2": "9 B at 2.64 to 2.96 Å, 3 Si (1 at 3.07 and 2 at 3.14 Å) and 8 Y at 3.48 to 3.75 Å", "Si": "1 Si at 2.35 Å and 8 Y (2 at 2.91, 2 at 3.07 and 4 at 3.14 Å)", "B1": "4 B at 1.83 Å and 5 Y (4 at 2.70 and 1 at 2.75 Å)", "B2": "3 B (2 at 1.76 and 1 at 1.86 Å) and 6 Y (4 at 2.76 and 2 at 2.96 Å)", "B3": "5 B (1 at 1.76, 2 at 1.80 and 2 at 1.83 Å) and 4 Y (2 at 2.64 and 2 at 2.72 Å)"}, "lowest_mixture_of_other_formulas": [{"formula": "Y2B5", "space_group": "P2_1/c", "share_of_atoms": 0.622, "formation_energy_eV_per_atom": -0.668, "structure_is_by_analogy": true}, {"formula": "YSi", "space_group": "Cmcm", "share_of_atoms": 0.267, "formation_energy_eV_per_atom": -0.9, "structure_is_from": "the Materials Project"}, {"formula": "YB4", "space_group": "P4/mbm", "share_of_atoms": 0.111, "formation_energy_eV_per_atom": -0.66, "structure_is_from": "the Materials Project"}], "energy_above_that_mixture_meV_per_atom": -16}, "structure": {"cell": {"a": 7.238, "c": 8.119}, "sites": [["Y", "2a", 0, 0, 0], ["Y", "8k", 0.181, 0.681, 0.2763], ["Si", "4g", 0.3853, 0.8853, 0], ["B", "4e", 0, 0, 0.3391], ["B", "4h", 0.4091, 0.9091, 0.5], ["B", "8j", 0.0392, 0.1718, 0.5]], "relaxed_in": "r²SCAN", "before_relaxation": {"source": "a calculated one from the Materials Project", "space_group": "P4/mbm", "cell": {"a": 7.237, "c": 8.12}, "sites": [["Y", "2a", 0, 0, 0], ["Y", "8k", 0.1809, 0.6809, 0.2762], ["Si", "4g", 0.3852, 0.8852, 0], ["B", "4e", 0, 0, 0.3392], ["B", "4h", 0.4091, 0.9091, 0.5], ["B", "8j", 0.0393, 0.1718, 0.5]]}}, "notes_on_the_results": {"notes": ["The formation energy is relative to hcp Y (ferromagnetic in r²SCAN, unlike the real metal; the moments lower that metal by about 40 meV per Y atom), diamond Si and α-rhombohedral B.", "No lower state came from starting with parallel spins."]}, "run_times": {"relaxation_and_ground_state": ["The learned potential PET-MAD, first guess at the structure, which DFT may not use (30 atoms): 18 s on 4 vCPUs (AMD EPYC).", "r²SCAN single point (30 atoms, 36 k-points, spin-polarised): 19 s on 4 vCPUs (AMD EPYC).", "r²SCAN single point, 4 runs (30 atoms): from 6 s (5×5×5 k-mesh, light settings) to 12 s (5×5×5 k-mesh, spin-polarised, light settings) on 16 vCPUs (AMD EPYC), summing to 39 s.", "r²SCAN relaxation (30 atoms, 5×5×5 k-mesh, 6 steps): 15 s on 16 vCPUs (AMD EPYC).", "r²SCAN single point with band energies (30 atoms, 108 k-points, bands at 78 k-points): 18 s on 16 vCPUs (AMD EPYC).", "Together these used 22 vCPU-minutes."]}}